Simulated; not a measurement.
{"formula": "K4OBrCl", "space_group": "Cmcm", "property": "relaxed structure and formation energy", "method": {"name": "r²SCAN+rVV10", "program": "dft"}, "notes": ["A learned potential took the relaxation's first steps, and DFT finished it. No distortion of lower symmetry was looked for, except any that an order of spins or orbitals brings, so the crystal may be unstable against one.", "The hull is built from a list of measured and predicted phases of these elements, in the same method. Most of those were relaxed by a learned potential and then loosely by DFT, which in a few left the potential's cell as it was.", "A label such as K1 counts that element's sites, in the structure's order.", "The formation energy is relative to bcc K, O₂ molecules, solid Br₂ and Cl₂ molecules.", "Our list of phases has no other structure of this formula, so none was compared.", "The gap in r²SCAN+rVV10 is typically 20 to 30% too narrow, by our tests."], "values": {"formation_energy_eV_per_atom": -1.723, "energy_above_hull_meV_per_atom": 20, "cohesive_energy_eV_per_atom": 3.06, "band_gap_eV": 1.28, "gap_is_direct": true, "least_direct_gap_eV": 1.28, "density_g_per_cm3": 2.32, "volume_Å3_per_atom": 29.44, "magnetic_order": "none", "dimensions_of_bonding": 3, "is_polar": false, "nearest_neighbours_Å": {"K–O": 2.52, "K–Cl": 3.19, "K–Br": 3.23}, "neighbours": {"K1": "1 O at 2.54 Å, 3 Cl (1 at 3.19 and 2 at 3.60 Å) and 2 Br at 3.59 Å [KOCl₃Br₂ octahedron, uneven bonds, angles 85 to 95°]", "K2": "1 O at 2.52 Å, 3 Br (1 at 3.23 and 2 at 3.58 Å), 4 K at 3.55 Å and 2 Cl at 3.59 Å [KOBr₃Cl₂ octahedron, uneven bonds, angles 87 to 93°]", "K3": "2 O at 2.53 Å (180° apart), 2 Cl at 3.40 Å and 2 Br at 3.44 Å [KO₂Cl₂Br₂ octahedron, uneven bonds, angles 84 to 96°]", "O": "6 K (1 at 2.52, 4 at 2.53 and 1 at 2.54 Å)", "Br": "9 K at 3.23 to 3.59 Å", "Cl": "9 K at 3.19 to 3.60 Å"}, "lowest_mixture_of_other_formulas": [{"formula": "K6OBr4", "space_group": "R-3c", "share_of_atoms": 0.393, "formation_energy_eV_per_atom": -1.779, "structure_is_by_analogy": true}, {"formula": "K2O", "space_group": "Fm-3m", "share_of_atoms": 0.321, "formation_energy_eV_per_atom": -1.214, "structure_is_from": "the Materials Project"}, {"formula": "KCl", "space_group": "Fm-3m", "share_of_atoms": 0.286, "formation_energy_eV_per_atom": -2.288, "structure_is_from": "the Materials Project"}], "energy_above_that_mixture_meV_per_atom": 20}, "structure": {"cell": {"a": 7.157, "b": 16.079, "c": 7.164}, "sites": [["K", "4c", 0, 0.0893, 0.25], ["K", "4c", 0, 0.4044, 0.25], ["K", "8d", 0.25, 0.25, 0], ["O", "4c", 0, 0.2474, 0.25], ["Br", "4c", 0, 0.605, 0.25], ["Cl", "4c", 0, 0.8909, 0.25]], "relaxed_in": "r²SCAN+rVV10", "before_relaxation": {"source": "a calculated one from the Alexandria database", "space_group": "Cmcm", "cell": {"a": 7.349, "b": 16.418, "c": 7.353}, "sites": [["K", "4c", 0, 0.0904, 0.25], ["K", "4c", 0, 0.4042, 0.25], ["K", "8d", 0.25, 0.25, 0], ["O", "4c", 0, 0.2481, 0.25], ["Br", "4c", 0, 0.6043, 0.25], ["Cl", "4c", 0, 0.8929, 0.25]]}}, "notes_on_the_results": {"notes": ["No moments survive from a start with parallel spins.", "The band gap is direct, at Γ."], "on_the_method": {"known_error": "On compounds with a large volume per atom in our tests, it missed measured formation enthalpies by 0.06 eV per atom and volumes by 1.7% on average. Its competing phases and elements may have used any of our builds. Put on one zero, their energies agreed within 0.13 meV per atom in nine of ten, but about one magnetic run in fifty ended in another state."}}, "run_times": {"relaxation_and_ground_state": ["The learned potential PET-MAD, first guess at the structure, which DFT may not use (14 atoms): 16 s on 4 vCPUs (Intel Xeon).", "r²SCAN+rVV10 single point (14 atoms, 36 k-points, spin-polarised): 35 s on 4 vCPUs (Intel Xeon).", "r²SCAN+rVV10 single point (14 atoms, 120 k-points): 9 s on 16 vCPUs (Intel Xeon).", "r²SCAN+rVV10 relaxation (14 atoms, 36 k-points, 5 steps): 10 s on 16 vCPUs (AMD EPYC).", "r²SCAN+rVV10 single point with band energies (14 atoms, 36 k-points, bands at 51 k-points): 14 s on 16 vCPUs (Intel Xeon).", "r²SCAN+rVV10 single point with band energies (14 atoms, 36 k-points, bands at 4 k-points): 26 s on 4 vCPUs (Intel Xeon).", "Together these used 14 vCPU-minutes."]}}